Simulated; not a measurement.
{"formula": "K2Tl3NpS6", "space_group": "C2/m", "property": "band gap", "method": {"name": "HSE06, without phonons or spin–orbit coupling, but for the values that name the coupling", "program": "dft", "known_error": "In our three tests on gaps that end in an empty f level, HSE06 without spin–orbit coupling lay 0 to 1.1 eV above the measured optical gap."}, "notes": ["The change that spin–orbit coupling makes to the gap is from HSE06 made self-consistent with it.", "Coordinates of k are in the reciprocal axes of the conventional cell."], "structure": {"cell": {"a": 7.552, "b": 12.926, "c": 7.268, "beta": 109.33}, "sites": [["K", "4g", 0, 0.1651, 0], ["Tl", "2c", 0, 0, 0.5], ["Tl", "4h", 0, 0.3343, 0.5], ["Np", "2b", 0, 0.5, 0], ["S", "4i", 0.3036, 0, 0.2267], ["S", "8j", 0.2056, 0.3653, 0.2091]], "relaxed_in": "r²SCAN+rVV10", "starting_structure": "a calculated one from the Alexandria database"}, "values": {"band_gap_eV": 1.7, "gap_type": "indirect", "valence_top_at": "Γ", "conduction_bottom_at": "zone-boundary point k = (0, 0, 0.5)", "least_direct_gap_eV": 1.73, "least_direct_gap_at": "Γ", "band_gap_with_spin_orbit_eV": 1.31, "least_direct_gap_with_spin_orbit_eV": 1.37}, "ground_state": {"method": "r²SCAN+rVV10", "program": "dft", "energy_above_hull_meV_per_atom": 137, "band_gap_eV": 0.72, "band_gap_with_spin_orbit_eV": 0.53, "magnetic_order": "none"}, "notes_on_the_results": {"notes": ["The coupling changes the ground state's gap by at most a third, and on average narrows its direct gaps by under a third of the least one, so the bands are taken not to be inverted by it."]}, "run_times": {"this_property": ["HSE06 single point with band energies, 3 runs (12 atoms): from 59 s (18 k-points, bands at 4 k-points) to 3.1 min (60 k-points, bands at 4 k-points) on 16 vCPUs (AMD EPYC), summing to 5.3 min.", "HSE06+SOC single point with band energies (12 atoms, 3×3×3 k-mesh, bands at 2 k-points): 11 min on 32 vCPUs (Intel Xeon).", "Together these used 7.5 vCPU-hours."]}}